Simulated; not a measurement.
{"property": "adsorption energy", "adsorbate": "SiMe3(OMe)", "adsorbate_name": "methoxytrimethylsilane", "adsorbate_formula": "C4H12OSi", "surface": "bare Cu(111)", "series": ["Adsorption of trimethylsilyl compounds, Me3SiX, on bare Cu(111), changing the group X", "Adsorption of the methoxysilanes on bare Cu(111), changing the number of methoxy groups", "Adsorption of SiMe3(OMe) on the close-packed faces of bare metals, changing the metal", "Adsorption of SiMe3(OMe) on the metals, nitrides and oxides that meet in selective deposition, changing the surface"], "definition": "The energy of the slab with one adsorbate, less those of the relaxed clean slab and the free adsorbate, so that a negative one means binding. It has no zero-point, thermal or spin–orbit term.", "method": "Plane-wave PAW DFT in our DFT code, with a dipole correction and Gaussian smearing of 0.2 eV, extrapolated to none. r²SCAN+rVV10 relaxed the slabs at a cutoff of 570 eV with a shifted 2×2 mesh, and their energies are single points with a shifted 4×4 mesh. rev-vdW-DF2 and vdW-DF2 each relaxed the lowest structure and its references again, with no search of its own (so a looser form may be lower in it) and with the slab scaled to its own lattice, at 510 eV (570 for vdW-DF2). VASP 6.6.1 repeated the main single points at 600 eV, from two starts of the spins and with a free moment. In at least one of VASP's single points the second start didn't finish, so the first was taken. The free adsorbate is in a box, at Γ with 0.01 eV of smearing, relaxed from a conformer that the learned potential OrbMol chose. Our DFT code's cutoffs are the middle of a smooth edge, and its single points have its search for lower electronic states. The slab's runs have no spin.", "slab": "The slab was cut from the bulk crystal, with 4 atomic layers. The lowest 2 are held at the bulk's places. Its cell has 64 Cu, and one adsorbate on one side, which is 1.14 per nm².", "search": "The learned potential PET-MAD with D3 and another learned potential proposed poses from 240 starts and 48 further moves. DFT took a few steps in 10 trials, and went on to relax 3. The search was for the whole molecule, and didn't look for its reactions, whose products may lie much lower. Starts were put in contact, so a barrier may lie between the gas and a structure here.", "known_errors": "Against 16 measured energies of NH₃ and small organic molecules on Cu, Ag, Au and Pt, r²SCAN+rVV10 failed our check. It missed them by 0.22 eV on average (31% of their mean), always binding too strongly, and changes between like cases by 0.22 eV (42%). The other methods' errors in the energies were 11% in rev-vdW-DF2, 34% in vdW-DF2 and 55% in RPBE (4 cases). None of those adsorbates had Si. Against the RPA on its own structures, on Cu, Ru, Mo and TiN, r²SCAN+rVV10 bound molecules more strongly by 0.42 eV on average (44%, in 38 cases), and atoms and radicals by 0.45 eV (12%, in 17). rev-vdW-DF2 did so by 21% and 13%. In 70 random cases, two searches that were at least as thorough as this one differed by over 0.05 eV in five (by up to 1.2 eV, or about 50%), and in a sixth only one of them found a minimum with the molecule whole. So a lower structure is missed in a few per cent or more. In 25 cases, 1.3 to 2 times the area moved the energy by 0.02 eV on average (1%), and 0.19 at most. On ten metallic faces two more held layers moved CO's and O's energies by 0.06 eV on average (2%), and by 0.13 at most.", "adsorption_energy_eV": {"r²SCAN+rVV10": -0.68, "rev-vdW-DF2": -0.5, "vdW-DF2": -0.45, "r²SCAN+rVV10 in VASP": -0.7}, "agreement": "The 3 functionals agree on the sign. They span 0.23 eV, or 34% of r²SCAN+rVV10's value.", "log10_of_the_desorption_rate_per_s": {"about": "Only an estimate, which takes the binding energy for the barrier. Its prefactor of 1e16 per second is assumed, and could be off by two or three powers of ten. Each 0.1 eV of error in the energy is about another, and r²SCAN+rVV10 mostly binds too strongly, so the true rate is probably higher, and may lie outside the range. A reaction may come first.", "150 °C": {"r²SCAN+rVV10": 8, "range_over_the_functionals": [8, 11]}, "300 °C": {"r²SCAN+rVV10": 10, "range_over_the_functionals": [10, 12]}}, "in_r²SCAN+rVV10": {"geometry": {"about": "A bond here is a distance within 0.4 Å of the sum of two covalent radii, or 0.3 Å with H.", "binding": "Its O is bonded to 1 Cu of the surface.", "bonds_to_the_surface": {"adsorbate O (which had bonds to 1 C and 1 Si) to surface Cu": {"ang": [2.38], "bond_index_ICOBI": [0.08]}}, "height_of_its_lowest_O_over_the_outermost_Cu_ang": 2.5, "its_most_changed_bonds_free_and_adsorbed_ang": {"Si–O": [[1.653, 1.685]], "C–O": [[1.413, 1.429]]}, "angles_free_and_adsorbed_deg": {"at its bonded O": [[122.8], [118.0]]}, "largest_move_in_the_slab_but_for_H_ang": {"Cu": 0.13}, "shortest_distance_to_its_periodic_images_ang": 4.85}, "parts_of_the_energy_eV": {"straining_the_slab": 0.05, "straining_the_adsorbate": 0.08, "between_its_periodic_images_without_the_slab": -0.01, "joining_the_two_in_those_shapes": -0.8}, "rVV10's_term_within_the_whole_eV": -0.48, "bader_charges_e": {"net_on_the_adsorbate's_atoms": -0.05, "at_its_closest_bonds_before_and_after": {"adsorbate O (which had bonds to 1 C and 1 Si)": [-1.42, -1.4], "surface Cu": [-0.03, 0.12]}}, "dipole_of_the_free_adsorbate_debye": 0.98, "work_function_clean_and_covered_eV": [4.93, 3.78], "d_band_centre_of_the_clean_site_from_the_fermi_level_eV": {"Cu": -2.6}, "other_relaxed_structures": [{"binding": "Its O is near enough to the surface's Cu for a long or partial bond.", "closest_bonds": ["adsorbate O (which had bonds to 1 C and 1 Si) to surface Cu, 2.39 Å"], "energy_from_the_same_zero_eV": -0.68}], "structure": {"about": "In Å, from the slab's nearest atom, with z along the outward normal.", "cell_ang": [[10.07, 0.0, 0.0], [-5.035, 8.721, 0.0], [0.0, 0.0, 27.0]], "adsorbate": ["Si 1.38 3.29 3.61", "C 2.97 4.14 3.18", "H 3.27 4.81 3.99", "H 2.89 4.76 2.28", "H 3.78 3.42 3.02", "C -0.08 4.44 3.49", "H -1.03 3.91 3.61", "H -0.03 5.21 4.26", "H -0.10 4.95 2.52", "C 1.50 2.60 5.34", "H 1.78 3.40 6.03", "H 2.26 1.82 5.42", "H 0.55 2.18 5.71", "C 0.33 0.93 2.93", "O 1.18 2.01 2.53", "H 0.56 0.60 3.94", "H 0.52 0.08 2.25", "H -0.73 1.21 2.85"], "nearest_atoms_of_the_slab": ["Cu 0.00 0.00 0.00", "Cu 2.53 4.38 0.01", "Cu 1.27 2.20 0.16", "Cu 0.00 4.39 0.02", "Cu 2.54 0.00 0.02", "Cu 3.79 6.56 0.02", "Cu -1.27 2.19 0.01", "Cu 5.05 4.37 0.02", "Cu -1.25 6.56 0.03", "Cu 3.80 2.19 0.02", "Cu 1.27 -2.17 0.02", "Cu 1.27 6.56 0.03", "Cu -2.51 4.37 0.03", "Cu -2.51 0.01 0.03"]}}, "as_the_other_functionals_relaxed_it": {"rev-vdW-DF2": {"lattice_longer_by_percent": 1.3, "binding": "Its O is near enough to the surface's Cu for a long or partial bond.", "distance_from_its_O_to_Cu_ang": 2.62}, "vdW-DF2": {"lattice_longer_by_percent": 5.4, "binding": "No atom of it is within bonding distance of the surface, and it has no ordinary hydrogen bond.", "distance_from_its_H_to_Cu_ang": 2.64}}, "orbital_levels_from_the_vacuum_eV": {"about": "An empty level within 1.2 eV of the vacuum is left out.", "r²SCAN+rVV10": {"free_adsorbate": {"highest_filled": -6.44}}}, "runs_below": "They are those on the slab with its adsorbate, and any that ran out of memory. The references' had like inputs, and are left out with their warnings. The first steps were stopped after six on purpose, which our DFT code can call a failure.", "run_times": ["relaxations with a learned potential, and not DFT (82 atoms): 31 s on one shared H100.", "search for poses with the learned potential PET-MAD-S 1.6.0 and D3 (82 atoms): 970 s on 16 vCPUs (AMD EPYC).", "r²SCAN+rVV10 first steps from several poses in our DFT code, 3 runs (82 atoms): 497 to 912 s each on 8 vCPUs (AMD EPYC, Intel Xeon).", "r²SCAN+rVV10 relaxation in our DFT code, 3 runs (82 atoms): 91 to 816 s each on 8 vCPUs (AMD EPYC).", "r²SCAN+rVV10 single point in our DFT code, 2 runs (82 atoms): 239 to 652 s each on 16 vCPUs (AMD EPYC).", "rev-vdW-DF2 relaxation in our DFT code (82 atoms): 453 s on 8 vCPUs (AMD EPYC).", "rev-vdW-DF2 single point in our DFT code (82 atoms): 79 s on 16 vCPUs (AMD EPYC).", "vdW-DF2 relaxation in our DFT code (82 atoms): 658 s on 8 vCPUs (Intel Xeon).", "vdW-DF2 single point in our DFT code (82 atoms): 103 s on 16 vCPUs (AMD EPYC)."]}